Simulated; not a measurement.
{"formula": "V2CoPt3", "space_group": "Cmmm", "property": "Bader charges", "method": {"name": "r²SCAN, with Bader's analysis of the density", "program": "our DFT code", "known_error": "In our tests on over 100 crystals, our DFT code's and VASP's mean charges of an element differed by 0.01 e in the median, and by about 0.3 e at most, in perchlorates, where our DFT code's match a calculation with all the electrons."}, "notes": ["Sites are numbered by element in the order of the structure's list, and are given only where an element's atoms differ by 0.05 e or more.", "A Bader charge is not an oxidation state: in a salt it's usually smaller, and in an alloy it also counts how the atoms share the space.", "Our own script averages the atoms' charges, and gives any maximum of the density on a bond between two like atoms of a non-metal or metalloid to those atoms.", "Electrons between the atoms, as in an electride, count as an atom's unless the density has a maximum there.", "The values leave out spin–orbit coupling.", "The remaining notes are on the crystal's structure and ground state.", "r²SCAN puts the magnetic metals Cr, Fe and Co too low in energy beside many of their compounds, so one that has been made can seem unstable, most of all where that element is among its competing phases.", "r²SCAN can give a metal moments that are too large, or that the real one lacks, and can choose the wrong order.", "r²SCAN's large moments on V made several metals' volumes over 5% too large in our tests."], "structure": {"cell": {"a": 3.833, "b": 11.501, "c": 3.812}, "sites": [["V", "4i", 0, 0.3367, 0], ["Co", "2a", 0, 0, 0], ["Pt", "2c", 0.5, 0, 0.5], ["Pt", "4j", 0, 0.1658, 0.5]], "relaxed_in": "r²SCAN", "starting_structure": "a calculated one from the Alexandria database"}, "values": {"mean_charges_e": {"V": 1.22, "Co": 0.3, "Pt": -0.91}, "charges_of_unlike_sites_e": {"Pt1": -0.83, "Pt2": -0.96}, "mean_basin_volumes_Å3": {"V": 9.6, "Co": 10.9, "Pt": 18.0}}, "ground_state": {"method": "r²SCAN", "program": "our DFT code", "energy_above_hull_meV_per_atom": 56, "magnetic_order": "antiferromagnetic"}, "run_times": {"this_property": ["Our DFT code, r²SCAN single point with Bader charges (12 atoms, 486 k-points, spin-polarised): 42 s on 16 vCPUs (AMD EPYC)."]}}